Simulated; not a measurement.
{"formula": "Y4Te7", "space_group": "P-42m", "property": "optical response and colour of a metal", "method": {"name": "r²SCAN+rVV10", "program": "dft", "known_error": "In our tests on 21 metals, its reflectance near 633 nm missed the measured one by 4 percentage points in the median, but by 19 to 28 in copper, TiN and AuAl₂, and in an earlier test by 38 in VN."}, "notes": ["The spectrum is that of independent particles, without local fields or spin–orbit coupling. The free electrons' damping isn't calculated, but taken as 0.1 eV. The transitions between bands are smeared by 0.1 eV, and their lifetimes, which would smooth peaks and dips, are left out.", "A reflectance is a flat surface's at normal incidence, and the colour is that of its mirror reflection in daylight. They and ε are means over polarisations. The film is free-standing and has that mean ε, and the sunlight is AM1.5G. The sphere is far smaller than the wavelength, and a value for a range is a mean over photon energy.", "The lowest plasmon is taken as the first energy at which ε₁ rises through zero with an ε₂ under 2, or under 5 if that zero is sharp. The strongest peak of energy loss can lie far higher."], "values": {"unscreened_plasma_energy_of_free_electrons_eV": 3.77, "least_unscreened_plasma_energy_over_polarisations_eV": 0.68, "polarisation_of_plasmon_and_onset": "across c", "lowest_plasmon_eV": 1.42, "interband_onset_eV": null, "width_of_clear_window_above_plasmon_eV": 0.0, "reflectance_percent": {"450 nm": 38, "550 nm": 29, "633 nm": 26, "650 nm": 25}, "permittivity_at_633_nm": {"ε1": 8.6, "ε2": 2.8}, "interband_ε2": {"0.5 eV": 7.7, "0.75 eV": 2.0, "1 eV": 1.1, "1.25 eV": 1.2, "1.5 eV": 1.5, "2 eV": 2.8, "3 eV": 10, "5 eV": 12}, "colour_CIELAB": {"L*": 60, "a*": 1, "b*": -11, "C*": 11}, "sunlight_absorbed_by_an_opaque_piece_percent": 61, "daylight_through_a_10_nm_film_percent": 60, "width_of_hyperbolic_range_eV": 1.0, "absorption_of_a_small_sphere_in_water_um2_per_um3": {"400 to 700 nm": 6.3, "700 to 1350 nm": 13}, "mean_interband_ε2_from_800_to_2500_nm": 1.9}, "structure": {"cell": {"a": 6.096, "c": 8.865}, "sites": [["Y", "4n", 0.2457, 0.2457, 0.2702], ["Te", "1a", 0, 0, 0], ["Te", "2e", 0.5, 0, 0], ["Te", "4n", 0.2532, 0.2532, 0.6306]], "relaxed_in": "r²SCAN+rVV10", "starting_structure": "a calculated one, made by putting other elements into a structure from the Materials Project or the Crystallography Open Database and relaxing it with the learned potential PET-OMat"}, "ground_state": {"method": "r²SCAN+rVV10", "program": "dft", "energy_above_hull_meV_per_atom": 38, "magnetic_order": "none"}, "notes_on_the_results": {"notes": ["The free electrons' plasma energy is 3.77 eV (4.6 across c and 0.7 along c). The plasmon is given for light polarised across c, where the crystal conducts best. With the transitions between bands, the lowest plasmon lies at 1.42 eV, where that polarisation's ε₁ rises through zero and ε₂, with the free electrons' part, is 2.3. With such a loss a zero counts only if its width is under a fifth of its energy, and this one's width is 0.26 eV, which depends on the assumed damping. By axis, the lowest plasmons are: 1.42 eV across c and none under 8 eV (a zero at 0.15 eV is too damped) along c.", "Up to 8 eV, the mean ε₂ of the transitions between bands has a local peak of 14 at 4.0 eV. For light polarised across c, the ε₂ of the transitions between bands is already over 1 at 0.3 eV, the lowest energy that is looked at, so no onset is given. It is over 1 at the plasmon, so no clear window, in which it would stay under 1, opens there.", "At 633 nm, by axis, ε is 6.2 + 3.3i across c and 13 + 2.0i along c. Depending on the polarisation, it reflects 22% across c and 33% along c, a contrast of 11 points.", "Between 0.5 and 5 eV, a small sphere of it in water absorbs with its most prominent peak at 1.26 eV, where its cross-section for each volume is 37 μm² per μm³ and ε is −3.5 + 2.4i for the polarisation that absorbs most. The sphere's plasmon needs ε₁ near −3.5 and a small ε₂.", "From 0.3 eV, the lowest energy that is looked at, to 1.30 eV the crystal is hyperbolic: ε₁ is negative for one polarisation and positive for another, and in both larger in size than ε₂. The loss matters least at 0.84 eV, where ε is −23 + 5.4i across c and 9.5 + 0.63i along c. Its upper end is set by the negative ε₁, and just beyond it ε is −2.3 + 2.4i across c."]}, "run_times": {"this_property": ["r²SCAN+rVV10 single point with independent-particle optics (11 atoms, 245 k-points, 188 bands, k·p interpolation between the k-points): 3.0 min on 4 vCPUs (AMD EPYC)."]}}